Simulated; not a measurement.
{"formula": "Tl5In2GaSe8", "space_group": "P-42m", "property": "Bader charges", "method": {"name": "r²SCAN+rVV10, with Bader's analysis of the density", "program": "our DFT code", "known_error": "In our tests on over 100 crystals, our DFT code's and VASP's mean charges of an element differed by 0.01 e in the median, and by about 0.3 e at most, in perchlorates, where our DFT code's match a calculation with all the electrons."}, "notes": ["Sites are numbered by element in the order of the structure's list, and are given only where an element's atoms differ by 0.05 e or more.", "A Bader charge is not an oxidation state: in a salt it's usually smaller, and in an alloy it also counts how the atoms share the space.", "Our own script averages the atoms' charges, and gives any maximum of the density on a bond between two like atoms of a non-metal or metalloid to those atoms.", "The values leave out spin–orbit coupling.", "The remaining notes are on the crystal's structure and ground state.", "Without spin–orbit coupling, a narrow gap in r²SCAN+rVV10 of a compound of Sb, Te, Hg or Tl can be too wide as well as too narrow."], "values": {"mean_charges_e": {"Tl": 0.6, "In": 1.12, "Ga": 1.07, "Se": -0.79}, "charges_of_unlike_sites_e": {"Tl1": 0.71, "Tl2": 0.58, "Tl3": 0.57, "Se1": -0.74, "Se2": -0.84}, "mean_basin_volumes_Å3": {"Tl": 26.9, "In": 19.5, "Ga": 14.2, "Se": 31.5}}, "structure": {"cell": {"a": 8.051, "c": 6.788}, "sites": [["Tl", "1a", 0, 0, 0], ["Tl", "2e", 0.5, 0, 0], ["Tl", "2f", 0.5, 0, 0.5], ["In", "1c", 0, 0, 0.5], ["In", "1d", 0.5, 0.5, 0], ["Ga", "1b", 0.5, 0.5, 0.5], ["Se", "4n", 0.1783, 0.1783, 0.2566], ["Se", "4n", 0.3346, 0.3346, 0.7322]], "relaxed_in": "r²SCAN+rVV10", "starting_structure": "a calculated one, made by putting other elements into a structure from the Materials Project or the Crystallography Open Database and relaxing it with the learned potential PET-OMat"}, "ground_state": {"method": "r²SCAN+rVV10", "program": "our DFT code", "energy_above_hull_meV_per_atom": 7, "magnetic_order": "none"}, "run_times": {"this_property": ["Our DFT code, r²SCAN+rVV10 single point with Bader charges (16 atoms, 96 k-points): 84 s on 4 vCPUs (Intel Xeon)."]}}